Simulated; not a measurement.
{"formula": "In3Te3I", "space_group": "Pnma", "property": "relaxed structure and formation energy", "method": {"name": "r²SCAN+rVV10", "program": "dft", "known_error": "On crystals of molecules or chains in our tests, it missed measured formation enthalpies by 0.07 eV per atom and volumes by 3% on average. Its competing phases and elements may have used any of our builds. Put on one zero, their energies agreed within 0.13 meV per atom in nine of ten, but about one magnetic run in fifty ended in another state."}, "notes": ["A learned potential took the relaxation's first steps, and DFT finished it. No distortion of lower symmetry was looked for, except any that an order of spins or orbitals brings, so the crystal may be unstable against one.", "The values with spin–orbit coupling rest on a further run, with no atom moved. All the others leave it out.", "The hull is built from a list of measured and predicted phases of these elements, in the same method. Most of those were relaxed by a learned potential and then loosely by DFT, which in a few left the potential's cell as it was.", "A label such as In1 counts that element's sites, in the structure's order.", "The formation energy is relative to fcc In, trigonal Te and solid I₂.", "Our list of phases has no other structure of this formula, so none was compared.", "The gap in r²SCAN+rVV10 is typically 20 to 30% too narrow, by our tests.", "With spin–orbit coupling a gap in r²SCAN+rVV10 is usually too narrow, so it needn't be nearer the real one than the gap without."], "caution": "Some of these results are doubtful; see the notes after them.", "structure": {"cell": {"a": 11.728, "b": 4.323, "c": 20.118}, "sites": [["In", "4c", 0.0554, 0.25, 0.1055], ["In", "4c", 0.1528, 0.25, 0.6326], ["In", "4c", 0.1793, 0.25, 0.9872], ["Te", "4c", 0.0891, 0.25, 0.8565], ["Te", "4c", 0.1598, 0.25, 0.4929], ["Te", "4c", 0.2404, 0.25, 0.1983], ["I", "4c", 0.4303, 0.25, 0.8273]], "relaxed_in": "r²SCAN+rVV10", "before_relaxation": {"source": "a measured one from the Crystallography Open Database", "space_group": "Pnma", "cell": {"a": 11.641, "b": 4.302, "c": 19.974}, "sites": [["In", "4c", 0.0553, 0.25, 0.1057], ["In", "4c", 0.1513, 0.25, 0.6332], ["In", "4c", 0.1797, 0.25, 0.987], ["Te", "4c", 0.0894, 0.25, 0.8564], ["Te", "4c", 0.159, 0.25, 0.4933], ["Te", "4c", 0.2409, 0.25, 0.1987], ["I", "4c", 0.4289, 0.25, 0.827]]}}, "values": {"formation_energy_eV_per_atom": -0.492, "energy_above_hull_meV_per_atom": 0, "cohesive_energy_eV_per_atom": 2.91, "band_gap_eV": 1.6, "gap_is_direct": false, "least_direct_gap_eV": 1.67, "density_g_per_cm3": 5.56, "volume_Å3_per_atom": 36.43, "magnetic_order": "none", "formation_energy_with_spin_orbit_eV_per_atom": -0.486, "band_gap_with_spin_orbit_eV": 1.49, "least_direct_gap_with_spin_orbit_eV": 1.53, "dimensions_of_bonding": 1, "is_polar": false, "nearest_neighbours_Å": {"In–I": 2.73, "In–In": 2.79, "In–Te": 2.81}, "neighbours": {"In1 and In3": "1 In at 2.79 Å and 3 Te at 2.83 to 2.87 Å [InTe₃, with angles of 98, 99 and 106°]", "In2": "1 I at 2.73 Å and 3 Te (1 at 2.81 and 2 at 2.83 Å) [InITe₃ tetrahedron, angles 100 to 117°]", "Te1, Te2 and Te3": "3 In at 2.81 to 2.87 Å", "I": "1 In at 2.73 Å"}, "lowest_mixture_of_other_formulas": [{"formula": "InTe", "space_group": "R3m", "share_of_atoms": 0.571, "formation_energy_eV_per_atom": -0.439, "structure_is_by_analogy": true}, {"formula": "InTeI", "space_group": "P2_1/c", "share_of_atoms": 0.429, "formation_energy_eV_per_atom": -0.529, "structure_is_from": "the Materials Project"}], "energy_above_that_mixture_meV_per_atom": -14}, "measured": ["Measured at an unlisted temperature: a = 11.641 Å, b = 4.302 Å and c = 19.974 Å (Zeitschrift für Naturforschung B 45, 667, 1990; COD 7223682). The relaxed volume is 2.0% larger. In the measured cell, the relaxed fractional coordinates put every atom within 0.03 Å of its measured place.", "Measured: volume 35.72 Å³/atom (diffraction)."], "notes_on_the_results": {"notes": ["Through their 3 Te, In1 and In3 each share corners with 6 In (In–Te–In 88 to 99°). Through its 3 Te and 1 I, In2 shares corners with 6 In (In–Te–In 92 to 100°).", "The strongest bonds, judged by their lengths, form chains, and the shortest contact between those is Te–I at 3.93 Å.", "No moments survive from a start with parallel spins.", "The band gap is indirect, from a point near k = (0.5, 0.07, 0.5) to Γ. The least direct gap lies at Γ. Here k is in the reciprocal axes of the conventional cell.", "Its band edges weren't searched for again with spin–orbit coupling, so its gap with that may be too wide."]}, "run_times": {"relaxation_and_ground_state": ["r²SCAN+rVV10 single point (28 atoms, 10 k-points, spin-polarised): 15 s on 16 vCPUs (AMD EPYC).", "r²SCAN+rVV10 single point (28 atoms, 8 k-points): 24 s on 4 vCPUs (AMD EPYC).", "r²SCAN+rVV10 relaxation, 2 runs (28 atoms): 22 s (42 k-points, 2 steps) and 28 s (10 k-points, 8 steps) on 16 vCPUs (AMD EPYC).", "r²SCAN+rVV10 single point with band energies, 2 runs (28 atoms, 10 k-points): 15 s (bands at 17 k-points) and 34 s (bands at 49 k-points) on 16 vCPUs (AMD EPYC).", "r²SCAN+rVV10+SOC single point with band energies (28 atoms, 8 k-points, bands at 14 k-points): 60 s on 16 vCPUs (AMD EPYC).", "Together these used 48 vCPU-minutes."]}}